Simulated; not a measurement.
{"formula": "PtN2", "space_group": "Pa-3", "property": "elastic stiffness", "method": {"name": "r²SCAN, from the stresses under strains of about 1% with the atoms relaxed, at 0 K", "program": "dft", "known_error": "In our tests of r²SCAN on semiconductors and insulators without moments, the bulk modulus was typically 6% from the measured one (167 crystals), and the shear modulus 4%, mostly too high (57)."}, "notes": ["The constants are the independent ones, in Voigt's notation.", "The first three moduli are a polycrystal's, as Hill's means of Reuss's and Voigt's bounds, and they give the sound speeds and the Debye temperature. The hydrostatic bulk modulus is a single crystal's, in the limit of zero pressure. The minimum conductivity is Cahill's estimate of what vibrations alone would carry in the same solid fully disordered, at high temperature, and isn't the crystal's.", "An elastically stable crystal can still have unstable vibrations.", "The values leave out spin–orbit coupling.", "The remaining notes are on the crystal's structure and ground state.", "The gap in r²SCAN is typically 20 to 30% too narrow, by our tests."], "caution": "The crystal's structure or ground state is in some doubt; see the notes after the results.", "structure": {"cell": {"a": 4.82}, "sites": [["Pt", "4a", 0, 0, 0], ["N", "8c", 0.4151, 0.4151, 0.4151]], "relaxed_in": "r²SCAN", "starting_structure": "a calculated one from the Open Quantum Materials Database"}, "values": {"bulk_modulus_GPa": 321, "shear_modulus_GPa": 205, "young_modulus_GPa": 506, "poisson_ratio": 0.24, "elastically_stable": true, "elastic_constants_GPa": {"C11": 766, "C12": 98.2, "C44": 146}, "density_g_per_cm3": 13.2, "hydrostatic_bulk_modulus_GPa": 321, "bulk_modulus_bounds_GPa": [321, 321], "shear_modulus_bounds_GPa": [188, 221], "universal_anisotropy_index": 0.87, "bulk_over_shear_modulus": 1.57, "young_moduli_along_x_y_z_GPa": [744, 744, 744], "linear_compressibilities_along_x_y_z_per_TPa": [1.04, 1.04, 1.04], "longitudinal_sound_speed_km_per_s": 6.7, "transverse_sound_speed_km_per_s": 3.93, "mean_sound_speed_km_per_s": 4.36, "debye_temperature_K": 617, "minimum_lattice_thermal_conductivity_W_per_m_K": 1.8}, "measured": ["Measured: bulk modulus 372 GPa (X-ray equation of state).", "Measured: bulk modulus 354 GPa (X-ray equation of state)."], "ground_state": {"method": "r²SCAN", "program": "dft", "energy_above_hull_meV_per_atom": 359, "magnetic_order": "none"}, "notes_on_the_results": {"notes": ["The remaining notes are on the crystal's structure and ground state.", "Learned potentials relaxed some other structures of this formula and put them higher, and DFT didn't calculate them, so one may still be lower."]}, "run_times": {"this_property": ["r²SCAN relaxation in a fixed cell for the elastic constants, 2 runs (12 atoms, 250 k-points, 4 steps): 21 to 23 s each on 4 vCPUs (Intel Xeon 6975P-C)."]}}